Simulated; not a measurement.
{"formula": "MgSnAs2", "space_group": "I-42d", "property": "surface energy and band edges", "of": {"face": "(1 1 0)", "termination": "MgSnAs2, with MgSnAs2 at 2.15 Å beneath it as cut"}, "method": {"name": "r²SCAN+rVV10 on a slab, with HSE06 for the band edges that are marked so", "program": "dft", "known_error": "In our tests on ten faces, ionisation energies were on average 0.4 eV off in HSE06 and 0.8 in r²SCAN, and up to 1.1 and 1.7 too low (MgO), and seven faces' affinities 0.3 and 0.4 eV off on average, and up to 0.9 and 1.2; the surface energy is untested."}, "notes": ["The cut breaks 3.9 Mg–As (2.61 Å) and 3.9 Sn–As (2.61 Å) bonds per nm², for the two new faces together.", "The slab is bare and stoichiometric. A learned potential (PET-OMat) chose its cut and starting positions, from which r²SCAN+rVV10 relaxed it, with its middle held. A reconstruction may have been missed.", "The values leave out spin–orbit coupling."], "caution": "The crystal's structure or ground state is in some doubt; see the notes after the results.", "structure": {"cell": {"a": 6.072, "c": 11.871}, "sites": [["Mg", "4a", 0, 0, 0], ["Sn", "4b", 0, 0, 0.5], ["As", "8d", 0.2499, 0.25, 0.125]], "relaxed_in": "r²SCAN+rVV10", "starting_structure": "a calculated one from the Materials Project", "slab": {"atoms": 40, "thickness_A": 21.5, "surface_cell": {"a": 7.33, "b": 7.33, "gamma": 108.2}}}, "values": {"surface_energy_J_per_m2": 0.77, "ionisation_energy_eV": 5.34, "electron_affinity_eV": 4.33, "ionisation_energy_hse06_eV": 5.48, "electron_affinity_hse06_eV": 4.19, "gap_at_face_eV": 1.01, "tensile_surface_stress_averaged_over_directions_N_per_m": 0.5, "outer_atoms_move_out_from_slab_middle_A": {"As": {"least": 0.14, "greatest": 0.36}, "Mg": -0.41, "Sn": -0.45}}, "ground_state": {"method": "r²SCAN+rVV10", "program": "dft", "energy_above_hull_meV_per_atom": 0, "magnetic_order": "none"}, "notes_on_the_results": {"notes": ["The remaining notes are on the crystal's structure and ground state.", "At its size, the gap in r²SCAN+rVV10 is typically 20 to 40% too narrow, by our tests, and can be under half the real one."]}, "run_times": {"this_property": ["The learned potential PET-OMat, first guess at the structure, which DFT may not use (8 atoms): 9 s on 4 vCPUs (Intel Xeon).", "The learned potential PET-OMat, screening and relaxations of candidate slabs, 3 runs (at most 128 atoms): from 52 s (1 face) to 4.3 min (13 faces) on 16 vCPUs (AMD EPYC), summing to 6.1 min.", "r²SCAN+rVV10 relaxation in a fixed cell, 11 runs (cell with vacuum): from 29 s (24 atoms, 9 k-points, 5 steps) to 3.4 min (64 atoms, 8 k-points, 7 steps) on 16 vCPUs (AMD EPYC), summing to 15 min.", "r²SCAN+rVV10 single point, 7 runs: from 10 s (8 atoms, 54 k-points) to 50 s (16 atoms, 105 k-points) on 4 vCPUs (AMD EPYC), summing to 3.0 min.", "r²SCAN+rVV10 single point, 21 runs: from 16 s (16 atoms, 90 k-points) to 3.7 min (64 atoms, 40 k-points, cell with vacuum) on 16 vCPUs (AMD EPYC), summing to 22 min.", "r²SCAN+rVV10 single point with band energies, 4 runs (cell with vacuum): from 51 s (40 atoms, 9 k-points, bands at 20 k-points) to 2.9 min (64 atoms, 12 k-points, bands at 17 k-points) on 16 vCPUs (AMD EPYC), summing to 8.9 min.", "r²SCAN+rVV10 single point with band energies, 2 runs (8 atoms, bands at 1 k-point): 8 s (75 k-points) and 8 s (32 k-points) on 4 vCPUs (AMD EPYC).", "HSE06 single point with band energies (8 atoms, 75 k-points, bands at 2 k-points): 43 s on 16 vCPUs (Intel Xeon).", "HSE06 single point, 3 runs (cell with vacuum): from 4.8 min (24 atoms, 4 k-points) to 64 min (48 atoms, 6 k-points) on 16 vCPUs (AMD EPYC), summing to 80 min.", "HSE06 single point, 2 runs (48 atoms, 6 k-points, cell with vacuum): 34 to 43 min each on 32 vCPUs (AMD EPYC).", "Together these used 77 vCPU-hours.", "These runs were for 5 cuts of its faces together."]}}